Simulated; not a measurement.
{"formula": "Nb9Pt4Ge", "space_group": "I4/mcm", "property": "optical response and colour of a metal", "method": {"name": "r²SCAN", "program": "dft", "known_error": "In our tests on 21 metals, its reflectance near 633 nm missed the measured one by 4 percentage points in the median, but by 19 to 28 in copper, TiN and AuAl₂, and in an earlier test by 38 in VN."}, "notes": ["The spectrum is that of independent particles, without local fields or spin–orbit coupling. The free electrons' damping isn't calculated, but taken as 0.1 eV. The transitions between bands are smeared by 0.1 eV, and their lifetimes, which would smooth peaks and dips, are left out.", "A reflectance is a flat surface's at normal incidence, and the colour is that of its mirror reflection in daylight. They and ε are means over polarisations. The film is free-standing and has that mean ε, and the sunlight is AM1.5G. The sphere is far smaller than the wavelength, and a value for a range is a mean over photon energy.", "The lowest plasmon is taken as the first energy at which ε₁ rises through zero with an ε₂ under 2, or under 5 if that zero is sharp. The strongest peak of energy loss can lie far higher. Over 8 eV ε₁ often grazes zero, so the plasmon can be many eV wide, and another zero could have counted. Its energy hasn't been tested against measurement."], "values": {"unscreened_plasma_energy_of_free_electrons_eV": 2.23, "least_unscreened_plasma_energy_over_polarisations_eV": 1.97, "polarisation_of_plasmon_and_onset": "along c", "lowest_plasmon_eV": 15.81, "interband_onset_eV": null, "reflectance_percent": {"450 nm": 58, "550 nm": 61, "633 nm": 63, "650 nm": 64}, "permittivity_at_633_nm": {"ε1": -3.3, "ε2": 33}, "interband_ε2": {"0.5 eV": 107, "0.75 eV": 88, "1 eV": 61, "1.25 eV": 45, "1.5 eV": 36, "2 eV": 32, "3 eV": 20, "5 eV": 13}, "plasmonic_quality_−ε1/ε2_at_633_nm": 0.1, "colour_CIELAB": {"L*": 82, "a*": 1, "b*": 2, "C*": 2}, "sunlight_absorbed_by_an_opaque_piece_percent": 36, "daylight_through_a_10_nm_film_percent": 15, "width_of_hyperbolic_range_eV": 0.0, "absorption_of_a_small_sphere_in_water_um2_per_um3": {"400 to 700 nm": 11, "700 to 1350 nm": 3.4}, "mean_interband_ε2_from_800_to_2500_nm": 65}, "structure": {"cell": {"a": 13.489, "c": 5.218}, "sites": [["Nb", "4b", 0, 0.5, 0.25], ["Nb", "16k", 0.0686, 0.2914, 0], ["Nb", "16k", 0.081, 0.8392, 0], ["Pt", "8e", 0.25, 0.25, 0.25], ["Pt", "8h", 0.1261, 0.6261, 0], ["Ge", "4a", 0, 0, 0.25]], "relaxed_in": "r²SCAN", "starting_structure": "a guess, made by putting other elements into another crystal's structure, and relaxing or resizing it with learned potentials"}, "ground_state": {"method": "r²SCAN", "program": "dft", "energy_above_hull_meV_per_atom": 18, "magnetic_order": "none"}, "notes_on_the_results": {"notes": ["The free electrons' plasma energy is 2.23 eV (2.0 across c and 2.7 along c). The plasmon is given for light polarised along c, where the crystal conducts best. That polarisation's ε₁ first rises through zero at 1.41 eV, but with an ε₂ of 29 that is too damped to count as a plasmon. The lowest zero that is sharp, or has little loss, is the plasmon at 15.81 eV.", "For light polarised along c, the ε₂ of the transitions between bands is already over 1 at 0.3 eV, the lowest energy that is looked at, so no onset is given. A clear window, in which it stays under 1 just above the plasmon, is looked for only where the plasmon lies under 5 eV.", "The absorption of a small sphere of it in water has no strong, clear peak between 0.5 and 5 eV, but rises to 42 μm² per μm³ by 5 eV. The sphere's plasmon needs ε₁ near −3.5 and a small ε₂.", "From 0.3 eV, the lowest energy that is looked at, to 1.08 eV, ε₁ is negative for one polarisation and positive for another, and that is the widest of several such stretches. But to count as hyperbolic it has to be larger in size than ε₂ in both, and no such range is 0.05 eV wide. Within that stretch it comes nearest at 0.40 eV, where ε is 25 + 120i across c and −29 + 145i along c."]}, "run_times": {"this_property": ["r²SCAN single point with independent-particle optics (28 atoms, 160 k-points, 80-point k-mesh for the optics, 474 bands, k·p interpolation between the k-points): 3.2 min on 16 vCPUs (Intel Xeon)."]}}